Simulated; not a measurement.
{"formula": "Ba2Ni3", "space_group": "P-3m1", "property": "magnetic ground state among collinear orders", "method": {"name": "r²SCAN+rVV10", "program": "dft", "known_error": "On metals of V to Ni other than oxides and halides in our tests, it told rightly whether a magnet has a net moment or is an antiferromagnet in 82 of 96, made strong magnets' net moments 14% too large on average, and gave moments to 13 of 22 that have no magnetic order. Its competing phases and elements may have used any of our builds. Put on one zero, their energies agreed within 0.13 meV per atom in nine of ten, but about one magnetic run in fifty ended in another state."}, "notes": ["The moments are spins alone, and a site's is that within a sphere whose radius is about 0.4 of its atom's shortest bond.", "A label such as Ni1 counts that element's sites, in the structure's order.", "Moments that are too large can reverse the polarisation's sign, as they do in iron.", "In our tests, without rVV10, r²SCAN made most magnetic metals' net moments too large, a few by over half. A weak moment can be several times too large, and even a large one may not be real."], "caution": "Some of these results are doubtful; see the notes after them.", "values": {"magnetic_order": "ferromagnetic", "kind_of_order_is_decided_in_this_method": false, "net_moment_μB_per_formula_unit": 0.44, "magnetisation_T": 0.037, "site_moments_μB": {"Ni1": 0.34, "Ni2": 0.19}, "spin_polarisation_at_fermi_level_percent": -40, "list_of_orders": [{"order": "spins opposed in all of the Ni2–Ni2 pairs at 8.92 Å", "energy_meV_per_magnetic_atom": -0.3}, {"order": "parallel spins", "energy_meV_per_magnetic_atom": 0}, {"order": "no moments", "energy_meV_per_magnetic_atom": 3.5}]}, "structure": {"cell": {"a": 4.142, "c": 9.151}, "sites": [["Ba", "2d", "1/3", "2/3", 0.2684], ["Ni", "1a", 0, 0, 0], ["Ni", "2d", "1/3", "2/3", 0.9695]], "relaxed_in": "r²SCAN+rVV10", "starting_structure": "a calculated one from the Open Quantum Materials Database"}, "ground_state": {"method": "r²SCAN+rVV10", "program": "dft", "energy_above_hull_meV_per_atom": 0}, "notes_on_the_results": {"notes": ["By their coarse meshes of k-points, the list's energies can be several meV off.", "The polarisation is averaged over about 0.1 eV, and is negative since it favours the minority spin.", "The magnetic order is undecided, since the lowest states are too close to rank with confidence. One of them has opposed spins and no net moment, and the values are for another. DFT often gives a metal weak moments that the real one lacks, so this one's may not be real.", "No state is clearly lower than this one, of those found from ten collinear starts. The list's distances and energies, per Ni, are from rougher runs with fewer k-points, on the structure relaxed from parallel spins. With the full k-points, and relaxed only where that promised a gain, the best other state lies 0.3 meV per Ni lower. That is so slight that parallel spins are shown by convention."]}}